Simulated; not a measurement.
{"formula": "CsNaNpBr6", "space_group": "P-31c", "property": "effective masses", "method": {"name": "r²SCAN+rVV10 without spin–orbit coupling or phonons, as the bare bands' conductivity masses, averaged over each edge's carriers at 300 K", "program": "The DFT code and BoltzTraP2 26.3.1"}, "notes": ["A carrier's mass is the harmonic mean over directions.", "The distance to the next band is the least at one k-point, among the states within 0.1 eV of the edge.", "A density-of-states mass is that of one band with both spins which would hold as many carriers.", "Spin–orbit coupling splits a degenerate valence top, and can make the holes' density-of-states mass lighter.", "The moments are held in their order, which a real crystal may have lost at 300 K. Another order, even of nearly the same energy, can halve or double a heavy mass.", "In reality an actinide's 5f bands are much changed by spin–orbit coupling and by correlation, which are left out, so the figures for any edge that is made of them are only a rough guide.", "The remaining notes are on the crystal's structure and ground state.", "A partly filled 5f shell has several states in r²SCAN, and a calculation can end in one that is up to 0.1 eV per atom above the lowest, with another gap and another ranking of the magnetic orders.", "The ground state's moments on neptunium are the spins alone, without the orbital moments that spin–orbit coupling brings. The real moments on neptunium, and their order, may be quite different, or they may vanish.", "r²SCAN puts the filled 5f levels of neptunium too high and the empty ones too low, so the real gap may be much wider than r²SCAN's, as it was by 1.5 to 2 eV in our tests of three dioxides.", "With spin–orbit coupling a gap in r²SCAN+rVV10 is usually too narrow, so it needn't be nearer the real one than the gap without.", "r²SCAN+rVV10 can choose the wrong magnetic order, or give one to a crystal that really has none."], "caution": "Some of these results are doubtful; see the notes after them.", "values": {"electron_mass_mₑ": 42, "electron_masses_by_direction_mₑ": {"in the ab plane": 42, "along c": 42}, "electron_density_of_states_mass_mₑ": 12, "effective_density_of_conduction_states_at_300_K_per_cm3": 1e+21, "conduction_bottom_at": "Γ", "distance_to_the_next_conduction_band_of_its_spin_eV": 0.0, "distance_to_the_conduction_bottom_of_the_other_spin_eV": 0.6, "hole_mass_mₑ": 48, "hole_masses_by_direction_mₑ": {"in the ab plane": 47, "along c": 48}, "hole_density_of_states_mass_mₑ": 16, "effective_density_of_valence_states_at_300_K_per_cm3": 1.6e+21, "valence_top_at": "Γ", "distance_to_the_next_valence_band_of_its_spin_eV": 0.0, "distance_to_the_valence_top_of_the_other_spin_eV": 0.62}, "structure": {"cell": {"a": 7.36, "c": 15.76}, "sites": [["Cs", "2b", 0, 0, 0], ["Na", "2c", "1/3", "2/3", 0.25], ["Np", "2d", "2/3", "1/3", 0.25], ["Br", "12i", 0.0161, 0.3741, 0.6476]], "relaxed_in": "r²SCAN+rVV10", "starting_structure": "a calculated one from the Alexandria database"}, "ground_state": {"method": "r²SCAN+rVV10", "program": "dft", "energy_above_hull_meV_per_atom": 47, "magnetic_order": "ferromagnetic", "kind_of_order_is_decided_in_this_method": false}, "notes_on_the_results": {"notes": ["Two bands of one spin meet at the valence top, to within 5 meV.", "The gap of these bands, 1.73 eV, is well under HSE06's, 3.25, so their edges may be other states than the real ones, or have other shapes.", "The interpolation failed our checks on a uniform k-mesh of 75 points, so these masses are from one of 600, with any finer points near the band edges.", "The remaining notes are on the crystal's structure and ground state.", "The magnetic order is undecided, since the lowest states are too close to rank with confidence. The spins lie 7.4 Å or more apart and hardly couple, so they would be paramagnetic at all but the lowest temperatures.", "The gap depends on the order: in r²SCAN+rVV10 and on the same k-points, another state, with opposed spins and no net moment, has a gap that is 0.06 eV wider."], "on_the_method": {"known_error": "We have no test on magnets or on bands as narrow as its electrons' and holes', whose masses depend strongly on the functional, and whose real carriers often hop as small polarons."}}, "run_times": {"this_property": ["r²SCAN+rVV10 single point with band energies, 15 runs (18 atoms, 75 k-points, spin-polarised): from 34 s (bands at 12 k-points) to 6.5 min (bands at 320 k-points) on 16 vCPUs, summing to 49 min.", "BoltzTraP2, band interpolation and Boltzmann transport, 3 runs (18 atoms, 14 bands): from 3 s (39 irreducible k-points) to 66 s (697 irreducible k-points) on 4 vCPUs (AMD EPYC), summing to 73 s.", "Together these used 13 vCPU-hours."]}}